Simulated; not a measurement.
{"formula": "Bi3Ru3O11", "space_group": "Pn-3", "property": "surface energy and work function", "of": {"face": "(1 1 0)", "terminations": ["BiO1.5 (out of BiO2), with O at 0.48 Å beneath it as cut", "0.5 O (out of BiO2), with RuO5 at 0.41 Å beneath it as cut"]}, "method": {"name": "r²SCAN on a slab", "program": "dft"}, "notes": ["The cut shares one plane's atoms unevenly between the two sides, and a face that ends in a whole plane can have very different values.", "The slab's two sides differ, so its energy and stress are their means, and any pair of numbers is in the order of the terminations.", "The slab is bare and stoichiometric. A learned potential (PET-OMat) chose its cut and starting positions, from which r²SCAN relaxed it, with its middle held.", "The values leave out spin–orbit coupling.", "The remaining notes are on the crystal's structure and ground state.", "Without a U, r²SCAN can turn an insulating oxide or halide with moments into a metal.", "The magnetic orders were compared without spin–orbit coupling, which is strong on Ru, and can change which is lowest.", "r²SCAN can give a metal moments that are too large, or that the real one lacks, and can choose the wrong order."], "caution": "Some of these results are doubtful; see the notes after them.", "structure": {"origin_choice": 2, "cell": {"a": 9.312}, "sites": [["Bi", "4b", 0, 0, 0], ["Bi", "8e", 0.3837, 0.3837, 0.3837], ["Ru", "12g", 0.113, 0.75, 0.25], ["O", "8e", 0.1475, 0.1475, 0.1475], ["O", "12f", 0.59, 0.25, 0.25], ["O", "24h", 0.0364, 0.1002, 0.7561]], "relaxed_in": "r²SCAN", "starting_structure": "a measured one from the Crystallography Open Database", "slab": {"atoms": 136, "thickness_A": 13.2, "surface_cell": {"a": 9.31, "b": 13.18, "gamma": 90.0}}}, "values": {"mean_surface_energy_J_per_m2": null, "work_function_eV": null}, "ground_state": {"method": "r²SCAN", "program": "dft", "energy_above_hull_meV_per_atom": 0, "magnetic_order": "ferrimagnetic", "kind_of_order_is_decided_in_this_method": false}, "notes_on_the_results": {"notes": ["The slab, or the cell that it's set against, may not have kept the crystal's state of spins and orbitals. So its figures are unreliable, and none is given as a value.", "The cut breaks 10.6 Bi–O (2.37 to 2.63 Å) and 6.5 Ru–O (1.96 to 1.99 Å) bonds per nm², besides 5.7 Bi–O (2.76 to 2.83 Å) contacts, for the two new faces together.", "The remaining notes are on the crystal's structure and ground state.", "The magnetic order is undecided, since the lowest states are too close to rank with confidence.", "In its magnetic order, a distortion shifts atoms by up to 0.03 Å, which is averaged out in the structure that is given."], "on_the_method": {"known_error": "None applies, since it gives no value."}}, "run_times": {"this_property": ["The learned potential PET-OMat, first guess at the structure, which DFT may not use (68 atoms): 16 s on 4 vCPUs (AMD EPYC).", "The learned potential PET-OMat, screening and relaxations of candidate slabs, 6 runs: from 7 s (at most 96 atoms) to 7.7 min (at most 149 atoms, 3 faces) on 16 vCPUs (AMD EPYC), summing to 19 min.", "r²SCAN relaxation in a fixed cell (136 atoms, 16 k-points, spin-polarised, cell with vacuum, 19 steps): 28 min on 32 vCPUs (AMD EPYC).", "r²SCAN relaxation in a fixed cell, 4 runs (136 atoms, spin-polarised, cell with vacuum): from 20 min (9 k-points, 14 steps) to 70 min (12 k-points, 33 steps) on 16 vCPUs (AMD EPYC), summing to 3.0 h.", "r²SCAN single point, 4 runs (136 atoms, spin-polarised, cell with vacuum): from 12 min (36 k-points) to 16 min (30 k-points) on 32 vCPUs (AMD EPYC), summing to 55 min.", "r²SCAN single point, 4 runs (spin-polarised): from 7.2 min (68 atoms, 252 k-points) to 15 min (136 atoms, 25 k-points, cell with vacuum) on 16 vCPUs (AMD EPYC), summing to 40 min.", "Together these used 108 vCPU-hours.", "These runs were for 5 cuts of its faces together."]}}